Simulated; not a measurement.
{"formula": "SrCaY2Se4", "space_group": "P2/m", "property": "plasma frequency and Fermi velocity", "method": {"name": "r²SCAN+rVV10", "program": "The DFT code and BoltzTraP2 26.3.1", "known_error": "In our tests on 28 metals, its plasma frequencies missed the measured ones by 13% in the median and were mostly too high, most of all in the magnets Fe and FeSn, at 1.7 and 2.6 times the measured."}, "notes": ["BoltzTraP2 interpolated the bands from 5832 irreducible k-points. The sums over the Fermi surface are at 300 K, without spin–orbit coupling. The plasma frequency is Drude's, unscreened. All electrons are taken to have one mean free path λ, which isn't calculated. Correlations that make electrons heavier are left out."], "structure": {"cell": {"a": 7.159, "b": 4.131, "c": 7.292, "beta": 109.16}, "sites": [["Sr", "1a", 0, 0, 0], ["Ca", "1e", 0.5, 0.5, 0], ["Y", "1f", 0, 0.5, 0.5], ["Y", "1g", 0.5, 0, 0.5], ["Se", "2m", 0.2528, 0, 0.7413], ["Se", "2n", 0.2601, 0.5, 0.2633]], "relaxed_in": "r²SCAN+rVV10", "starting_structure": "a calculated one from the Alexandria database"}, "values": {"plasma_frequency_eV": 4.23, "rms_fermi_velocity_1e5_m_per_s": 6.92, "resistivity_times_mean_free_path_1e-16_ohm_m2": 19.8, "lowest_plasma_frequency_eV": 3.51, "highest_plasma_frequency_eV": 4.6, "resistivity_times_mean_free_path_along_best_axis_1e-16_ohm_m2": 17.0, "resistivity_times_mean_free_path_along_worst_axis_1e-16_ohm_m2": 27.2}, "ground_state": {"method": "r²SCAN+rVV10", "program": "dft", "energy_above_hull_meV_per_atom": 28, "magnetic_order": "none"}, "notes_on_the_results": {"notes": ["The plasma frequency is 4.60 eV along a, 4.50 along b and 3.51 normal to the ab plane, with a root mean square of 4.23. On their own k-mesh, these sums have 0.36 states per eV and atom at the Fermi level.", "The resistivity times λ is 17.0 × 10⁻¹⁶ Ω m² along a, 17.8 along b and 27.2 normal to the ab plane, with a harmonic mean of 19.8."]}, "run_times": {"this_property": ["r²SCAN+rVV10 single point with band energies, 11 runs (8 atoms, 240 k-points): from 10 s (bands at 113 k-points) to 46 s (bands at 2,124 k-points) on 16 vCPUs (AMD EPYC), summing to 4.3 min.", "BoltzTraP2, band interpolation and Boltzmann transport, 4 runs (8 atoms, 4 bands): from 4 s (113 irreducible k-points) to 20 s (2,124 irreducible k-points) on 4 vCPUs (AMD EPYC), summing to 33 s.", "BoltzTraP2, band interpolation and Boltzmann transport (8 atoms, 4 bands, 5,832 irreducible k-points): 69 s on 32 vCPUs (AMD EPYC).", "Together these used 1.8 vCPU-hours."]}}